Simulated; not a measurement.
{"formula": "PtSnSe4", "space_group": "P2/m", "property": "orbital make-up of the electronic states", "method": {"name": "r²SCAN+rVV10, with Löwdin's projections of the states", "program": "our DFT code", "known_error": "In our tests on 61 crystals, our DFT code and VASP agreed within 0.05 eV on a centre and 1 point on a share nine times in ten, but another choice of orbitals often changes a share by 10 to 60% of itself, and typically moves a centre by 0.1 eV, or by 0.3 for an early metal's d and 0.7 for a metal's p."}, "notes": ["Our DFT code projects the states on free atoms' orbitals, made orthogonal by Löwdin's method, and our own script averages over energy, so counts and shares are approximate.", "A shell's centre is the mean energy of the middle 80% of its filled states, over all its element's atoms, and its marks are the means around their 10% and 90% points. Its count includes its share of the bonds, so a formally empty shell has one too.", "Energies are from the valence-band top, and states are counted down to −12 eV, or −17 for Sn 5s, Sn 5p and Se 4p. A shell may have gaps between its marks, so its centre is a mean and needn't be a level. Weight in a distant band can pull a mark far out, and the centre too.", "The shares of the highest filled and the lowest empty state are means over any states that are degenerate with them. Those within 0.3 eV can differ, since a flatter band nearby can outweigh that state.", "The rest of the states lies in shells that aren't named, such as most elements' outer s, or in no orbital, as between the atoms. Most metals' empty p shells aren't projected on, so their neighbours' counts and shares take in part of that weight.", "These states are calculated without spin–orbit coupling, which would split Pt 5d, Se 4p and Sn 5p."], "caution": "The crystal's structure or ground state is in some doubt; see the notes after the results.", "structure": {"cell": {"a": 6.519, "b": 3.78, "c": 5.784, "beta": 91.2}, "sites": [["Pt", "1a", 0, 0, 0], ["Sn", "1e", 0.5, 0.5, 0], ["Se", "2m", 0.3171, 0, 0.2601], ["Se", "2n", 0.1432, 0.5, 0.763]], "relaxed_in": "r²SCAN+rVV10", "starting_structure": "a calculated one from the Open Quantum Materials Database"}, "values": {"filled_shells": {"Pt 5d": {"electrons_per_atom": 8.4, "centre_eV": -4.23, "lower_mark_eV": -5.8, "upper_mark_eV": -2.1}, "Sn 5s": {"electrons_per_atom": 1.3, "centre_eV": -7.96, "lower_mark_eV": -14.1, "upper_mark_eV": -4.3}, "Sn 5p": {"electrons_per_atom": 2.1, "centre_eV": null, "lower_mark_eV": null, "upper_mark_eV": -1.9}, "Se 4p": {"electrons_per_atom": 4.4, "centre_eV": -3.13, "lower_mark_eV": -6.1, "upper_mark_eV": -0.9}}, "shares_within_0.3_eV_of_the_valence_band_top_percent": {"Se 4p": 95, "Pt 5d": 2, "Sn 5p": 1, "the rest": 2}, "shares_within_0.3_eV_of_the_conduction_band_bottom_percent": {"Se 4p": 57, "Pt 5d": 25, "Sn 5s": 7, "Sn 5p": 4, "the rest": 7}, "shares_of_the_highest_filled_state_percent": {"Se 4p": 98, "the rest": 2}, "shares_of_the_lowest_empty_state_percent": {"Se 4p": 54, "Pt 5d": 31, "Sn 5p": 5, "Sn 5s": 2, "the rest": 9}}, "ground_state": {"method": "r²SCAN+rVV10", "program": "our DFT code", "energy_above_hull_meV_per_atom": 13, "magnetic_order": "none"}, "notes_on_the_results": {"notes": ["Part of Sn 5p lies far down, among the s bands, which pull its lower mark down to −13.7 eV, and can pull its centre too, which comes out at −5.91 eV, so neither is given as a value.", "The remaining notes are on the crystal's structure and ground state.", "The crystal's relaxation moved far from the starting structure.", "The crystal lies 13 meV per atom above another structure of this formula, one from our own calculations in space group P-1.", "At its size, the gap in r²SCAN+rVV10 is typically 20 to 40% too narrow, by our tests, and can be under half the real one."]}, "run_times": {"this_property": ["Our DFT code, r²SCAN+rVV10 single point with density of states (6 atoms, 200 k-points, 1,350-point k-mesh for the density of states): 19 s on 16 vCPUs (AMD EPYC)."]}}